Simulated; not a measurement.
{"formula": "La4RhGe3", "space_group": "Pmm2", "property": "plasma frequency and Fermi velocity", "method": {"name": "r²SCAN", "program": "The DFT code and BoltzTraP2 26.3.1", "known_error": "In our tests on 28 metals, its plasma frequencies missed the measured ones by 13% in the median and were mostly too high, most of all in the magnets Fe and FeSn, at 1.7 and 2.6 times the measured."}, "notes": ["BoltzTraP2 interpolated the bands from 1144 irreducible k-points. The sums over the Fermi surface are at 300 K, without spin–orbit coupling. The plasma frequency is Drude's, unscreened. All electrons are taken to have one mean free path λ, which isn't calculated. Correlations that make electrons heavier are left out.", "These are the figures of the magnetic order that is given, and can change much with that order."], "caution": "The crystal's structure or ground state is in some doubt; see the notes after the results.", "values": {"plasma_frequency_eV": 2.28, "rms_fermi_velocity_1e5_m_per_s": 2.75, "resistivity_times_mean_free_path_1e-16_ohm_m2": 28.9, "lowest_plasma_frequency_eV": 1.41, "highest_plasma_frequency_eV": 2.82, "resistivity_times_mean_free_path_along_best_axis_1e-16_ohm_m2": 20.8, "resistivity_times_mean_free_path_along_worst_axis_1e-16_ohm_m2": 58.5, "spin_polarisation_of_current_percent": -10}, "structure": {"cell": {"a": 4.257, "b": 4.509, "c": 10.914}, "sites": [["La", "1a", 0, 0, 0], ["La", "1b", 0, 0.5, 0.467], ["La", "1c", 0.5, 0, 0.6984], ["La", "1d", 0.5, 0.5, 0.2016], ["Rh", "1a", 0, 0, 0.2546], ["Ge", "1b", 0, 0.5, 0.7636], ["Ge", "1c", 0.5, 0, 0.4002], ["Ge", "1d", 0.5, 0.5, 0.9173]], "relaxed_in": "r²SCAN", "starting_structure": "a calculated one from the Alexandria database"}, "ground_state": {"method": "r²SCAN", "program": "dft", "energy_above_hull_meV_per_atom": 101, "magnetic_order": "ferromagnetic", "kind_of_order_is_decided_in_this_method": false}, "notes_on_the_results": {"notes": ["The plasma frequency is 2.82 eV along a, 2.38 along b and 1.41 along c, with a root mean square of 2.28.", "The resistivity times λ is 20.8 × 10⁻¹⁶ Ω m² along a, 25.9 along b and 58.5 along c, with a harmonic mean of 28.9.", "The mean plasma frequency is 1.53 eV for the majority spin and 1.69 eV for the minority spin, which add in squares. In these sums the two spins have 0.29 and 0.40 states per eV and atom, with root-mean-square velocities of 2.84 and 2.68 × 10⁵ m/s. With one relaxation time, the current's spin polarisation is 10%, in favour of the minority spin.", "The remaining notes are on the crystal's structure and ground state.", "The magnetic order is undecided, since a rougher run with opposed spins, which are slight within the atomic spheres, ended near or below parallel spins and wasn't followed up. DFT often gives a metal weak moments that the real one lacks, so this one's may not be real."]}, "run_times": {"this_property": ["r²SCAN single point with band energies, 8 runs (8 atoms, 432 k-points, spin-polarised): from 43 s (bands at 180 k-points) to 69 s (bands at 572 k-points) on 16 vCPUs (AMD EPYC), summing to 8.0 min.", "BoltzTraP2, band interpolation and Boltzmann transport, 4 runs (8 atoms, 11 bands): from 4 s (72 irreducible k-points) to 13 s (1,144 irreducible k-points) on 4 vCPUs (AMD EPYC), summing to 26 s.", "Together these used 2.2 vCPU-hours."]}}